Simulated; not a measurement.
{"formula": "CrP2O7", "space_group": "P2_1/c", "property": "orbital make-up of the electronic states", "method": {"name": "r²SCAN+U (U = 1 eV on Cr), with Löwdin's projections of the states", "program": "our DFT code", "known_error": "In our tests on eleven compounds of Cr to Ni, VASP's U, which acts on other orbitals than our DFT code's, gave the d states 1 to 9 points more of the valence edge, in one made the lowest empty state another band's, and moved the d states' centre up by up to 0.4 eV and the anion's p down by up to 0.6 in the five where those were compared, while another choice of orbitals often changes a share by 10 to 60% of itself."}, "notes": ["Our DFT code projects the states on free atoms' orbitals, made orthogonal by Löwdin's method, and our own script averages over energy, so counts and shares are approximate.", "A shell's centre is the mean energy of the middle 80% of its filled states, over all its element's atoms, and its marks are the means around their 10% and 90% points. Its count includes its share of the bonds, so a formally empty shell has one too.", "What a shell has below the lowest energy that is counted, as in the 2s bands of N, O and F, is left out, so its count can be short.", "Energies are from the valence-band top, and states are counted down to −12 eV. A shell may have gaps between its marks, so its centre is a mean and needn't be a level. Weight in a distant band can pull a mark far out, and the centre too.", "The U lowers the filled states of the shell that it acts on and raises the empty ones, so these figures depend on its size.", "The shares of the highest filled and the lowest empty state are means over any states that are degenerate with them. Those within 0.3 eV can differ, since a flatter band nearby can outweigh that state.", "The rest of the states lies in shells that aren't named, such as most elements' outer s, or in no orbital, as between the atoms. Most metals' empty p shells aren't projected on, so their neighbours' counts and shares take in part of that weight.", "The remaining notes are on the crystal's structure and ground state.", "r²SCAN+U can choose the wrong magnetic order, or give one to a crystal that really has none."], "caution": "The crystal's structure or ground state is in some doubt; see the notes after the results.", "structure": {"cell": {"a": 7.091, "b": 7.97, "c": 9.205, "beta": 110.29}, "sites": [["Cr", "4e", 0.2242, 0.0078, 0.2529], ["P", "4e", 0.1756, 0.7005, 0.4484], ["P", "4e", 0.4234, 0.2375, 0.5564], ["O", "4e", 0.0389, 0.5791, 0.3295], ["O", "4e", 0.1402, 0.6182, 0.8991], ["O", "4e", 0.1687, 0.676, 0.6103], ["O", "4e", 0.2908, 0.1464, 0.1054], ["O", "4e", 0.3091, 0.1845, 0.3894], ["O", "4e", 0.3936, 0.6498, 0.4504], ["O", "4e", 0.4907, 0.5884, 0.8382]], "relaxed_in": "r²SCAN+U (U = 1 eV on Cr)", "starting_structure": "a calculated one from the Materials Project"}, "values": {"filled_shells": {"Cr 3d": {"electrons_per_atom": 3.9, "centre_eV": -3.23, "lower_mark_eV": -6.7, "upper_mark_eV": -0.3}, "P 3p": {"electrons_per_atom": 1.1, "centre_eV": -5.65, "lower_mark_eV": -8.9, "upper_mark_eV": -2.2}, "O 2p": {"electrons_per_atom": 5.0, "centre_eV": -3.31, "lower_mark_eV": -7.2, "upper_mark_eV": -0.8}}, "shares_within_0.3_eV_of_the_valence_band_top_percent": {"O 2p": 65, "Cr 3d": 31, "P 3p": 1, "the rest": 3}, "shares_within_0.3_eV_of_the_conduction_band_bottom_percent": {"Cr 3d": 56, "O 2p": 40, "P 3p": 1, "the rest": 3}, "shares_of_the_highest_filled_state_percent": {"O 2p": 64, "Cr 3d": 32, "P 3p": 1, "the rest": 3}, "shares_of_the_lowest_empty_state_percent": {"Cr 3d": 58, "O 2p": 36, "P 3p": 2, "the rest": 4}, "other_spins_edge_below_the_valence_band_top_eV": 0.44, "other_spins_edge_above_the_conduction_band_bottom_eV": 1.95, "top_and_bottom_have_opposite_spins": false}, "ground_state": {"method": "r²SCAN+U", "program": "our DFT code", "energy_above_hull_meV_per_atom": 23, "magnetic_order": "ferromagnetic"}, "notes_on_the_results": {"notes": ["The remaining notes are on the crystal's structure and ground state.", "The electrons with a U may settle in several states, and this is the lowest that a search found in this cell.", "In our tests on oxides of tetravalent or pentavalent Cr, so narrow a gap in r²SCAN with a U was typically a quarter of HSE06's. So it may be several times too narrow, though the only one that we could set against measurement was too wide."]}, "run_times": {"this_property": ["Our DFT code, r²SCAN+U single point with density of states (40 atoms, 80 k-points, 441-point k-mesh for the density of states, spin-polarised): 6.2 min on 16 vCPUs (AMD EPYC)."]}}